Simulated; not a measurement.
{"formula": "Al17O21N3", "space_group": "P1", "property": "Pockels effect", "method": {"name": "r²SCAN perturbation theory for χ⁽²⁾, the Raman tensors, the Born charges and the vibrations at Γ, in a clamped cell at 0 K and at low optical frequency", "program": "The DFT code, with our own scripts for combining those by Veithen, Gonze and Ghosez's formula", "known_error": "In our tests on ten bulk crystals with gaps over 1.5 eV in r²SCAN, a main entry was typically 16% from the measured one and 0.6 to 1.3 times it, but three or four times off against films of AlN and GaN, and other entries were rougher."}, "notes": ["r is in Voigt's notation, with x along a, y along b and z normal to both. Symmetry gives the entries that aren't listed, and all change sign in the inverted crystal.", "Each largest value is over all polarisations of the light and directions of the field. The field's sense, which isn't given, is the one that makes r positive, and its parts' signs follow that.", "A field E changes the refractive index n by −n³rE/2.", "The electrons' and the ions' parts are given for the six largest entries only.", "The remaining notes are on the crystal's structure and ground state.", "The gap in r²SCAN is typically 20 to 30% too narrow, by our tests."], "structure": {"cell": {"a": 5.656, "b": 7.923, "c": 9.643, "alpha": 66.24, "beta": 73, "gamma": 89.6}, "sites": [["Al", "1a", 0, 0, 0], ["Al", "1a", 0.0035, 0.9971, 0.5058], ["Al", "1a", 0.0824, 0.7012, 0.8335], ["Al", "1a", 0.1705, 0.1707, 0.6706], ["Al", "1a", 0.1809, 0.6571, 0.1637], ["Al", "1a", 0.2632, 0.6252, 0.5082], ["Al", "1a", 0.3358, 0.3366, 0.8489], ["Al", "1a", 0.3517, 0.3309, 0.3306], ["Al", "1a", 0.419, 0.0327, 0.1677], ["Al", "1a", 0.5026, 0.9963, 0.5072], ["Al", "1a", 0.5951, 0.9652, 0.8413], ["Al", "1a", 0.6521, 0.6619, 0.6833], ["Al", "1a", 0.6692, 0.6589, 0.1627], ["Al", "1a", 0.744, 0.3687, 0.505], ["Al", "1a", 0.8243, 0.3295, 0.8465], ["Al", "1a", 0.8287, 0.8228, 0.3447], ["Al", "1a", 0.9233, 0.294, 0.1779], ["O", "1a", 0.0096, 0.2475, 0.0021], ["O", "1a", 0.0145, 0.2391, 0.5029], ["O", "1a", 0.1456, 0.904, 0.1723], ["O", "1a", 0.1682, 0.4164, 0.1891], ["O", "1a", 0.1678, 0.4046, 0.6833], ["O", "1a", 0.1694, 0.9242, 0.6612], ["O", "1a", 0.3206, 0.089, 0.843], ["O", "1a", 0.3272, 0.0814, 0.3427], ["O", "1a", 0.338, 0.5754, 0.8327], ["O", "1a", 0.3429, 0.5828, 0.3256], ["O", "1a", 0.4944, 0.7577, 0.0202], ["O", "1a", 0.504, 0.2407, 0.9958], ["O", "1a", 0.6619, 0.4175, 0.6837], ["O", "1a", 0.6679, 0.4205, 0.1813], ["O", "1a", 0.6804, 0.9111, 0.6662], ["O", "1a", 0.6897, 0.9046, 0.1726], ["O", "1a", 0.8415, 0.0676, 0.3468], ["O", "1a", 0.8399, 0.5764, 0.8219], ["O", "1a", 0.8477, 0.5951, 0.326], ["O", "1a", 0.9982, 0.7589, 0.5003], ["O", "1a", 1.0001, 0.7455, 0.0138], ["N", "1a", 0.4823, 0.2355, 0.5063], ["N", "1a", 0.5239, 0.7585, 0.506], ["N", "1a", 0.8615, 0.0944, 0.8359]], "relaxed_in": "r²SCAN", "starting_structure": "a calculated one from the Materials Project"}, "values": {"largest_r_pm_per_V": 0.12, "largest_n3r_pm_per_V": 0.67, "largest_n3r_over_the_permittivity_along_the_field_pm_per_V": 0.07, "of_the_largest_r": {"light_polarised": "at θ = 45° from z and φ = 129° from x", "field": "at θ = 39° from z and φ = −135° from x", "electrons_part_pm_per_V": 0.04, "ions_part_pm_per_V": 0.08, "clamped_permittivity_along_the_field": 9.26}, "r_pm_per_V": {"r31": -0.09, "r53": -0.08, "r22": -0.07, "r62": 0.05, "r43": 0.03, "r11": -0.02, "r33": 0.02, "r51": -0.02, "r61": 0.02, "r42": -0.02, "r23": 0.02, "r13": -0.01, "r12": 0.01, "r41": -0.01, "r21": -0.01, "r63": 0.0, "r32": 0.0}, "electrons_parts_pm_per_V": {"r31": -0.04, "r53": -0.04, "r22": -0.05, "r62": 0.03, "r43": 0.01, "r11": -0.01}, "ions_parts_pm_per_V": {"r31": -0.05, "r53": -0.04, "r22": -0.01, "r62": 0.02, "r43": 0.02, "r11": -0.01}, "refractive_indices_for_light_polarised": {"at θ = 29° from z and φ = 103° from x": 1.775, "at θ = 63° from z and φ = −55° from x": 1.783, "at θ = 81° from z and φ = −150° from x": 1.79}}, "ground_state": {"method": "r²SCAN", "program": "dft", "energy_above_hull_meV_per_atom": 52, "magnetic_order": "none"}, "notes_on_the_results": {"notes": ["The electrons' response keeps r²SCAN's own gap, which is about 5.0 eV on its k-mesh, though a mesh can miss the band edges. The cell is clamped, as above its acoustic resonances, so the part that a piezoelectric strain adds is left out.", "The product n³r is largest for about the same light and field as r.", "The ratio of n³r to the clamped permittivity along the field is largest for about the same light and field as r."]}, "run_times": {"this_property": ["r²SCAN DFPT Raman tensors and χ⁽²⁾ with their ground state (41 atoms, 12 k-points, 36-point k-mesh for the density and further k-points of its own for the field's response): 5.1 min on 16 vCPUs (AMD EPYC).", "r²SCAN DFPT Γ-point phonons, permittivity and Born charges with their ground state (41 atoms, 36 k-points, further k-points of its own for the field's response): 2.4 min on 16 vCPUs (AMD EPYC).", "Together these used 2.0 vCPU-hours."]}}